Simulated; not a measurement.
{"material": "amorphous Mg₀.₈Si₀.₂O₁.₂ on Si", "family": "amorphous insulators on silicon, germanium and other cubic channels", "design": {"channel": "Si", "host": "Mg", "guest": "Si", "share": 0.2, "nitrogen": 0}, "what": "one periodic stack of amorphous Mg₀.₈Si₀.₂O₁.₂ and Si(001), with two interfaces", "formula": "Mg52O94Si101", "method": "A stack is periodic, with two abrupt interfaces on Si(001), and has no native oxide, interlayer, hydrogen or fixed charge. The insulator has just enough extra anions to take the electrons of the faces' cut bonds. The insulator was melted and quenched between the faces by the learned potential PET-MAD, with every mass set to 25 u, under restraints that keep the channel whole, its back bonds free of anions, the anions apart and the film unpolarised. Then r²SCAN relaxed it for up to about eight steps at one k-point, with the channel's inner planes held, and lined up the two sides by the potentials at their atoms. The insulator's edges are medians over 6 cells of the glass alone, which PET-MAD quenched and r²SCAN relaxed. They are from PBE0 with 1/ε∞ of exact exchange, in one snapshot of PET-MAD's zero-point and 300 K vibrations. The channel's edges are HSE06's at r²SCAN's lattice, with the valence edge raised as spin–orbit coupling raises r²SCAN's. The code is our DFT code, but for the channel's lattice and spin–orbit shift and the glass's ε∞, which are VASP's.", "check_against_measurements": {"summary": "This method failed its check, against internal photoemission from one group on 12 channels and photoemission from seven groups on silicon. Between channels, a change in the insulator's conduction edge over the channel's valence edge was 0.68 eV off (root mean square), where 0.5 was allowed and predicting no change gives 0.70. A change of insulator was 0.69 eV off for electrons, against 0.64, and 0.87 for holes, against 0.92. Without silica, both were about twice as far off as predicting no change. Against internal photoemission, the conduction edges of insulators other than silica lay 0.5 eV too low on silicon, on average, and 0.5 eV too high on germanium. Barriers for holes were 0.7 eV too high on average, and Al₂O₃'s and HfO₂'s on silicon 0.9 to 2.3 eV too high. Nine of the alloy channels weren't compared, SiGe among them. The channel's gap, which the barrier for electrons subtracts, is unchecked, as are the density, the permittivity and the bonds.", "properties": {}}, "caveats": ["The potential feels no long-range field, and it sets where the ions near the interface end up, and so the interface's dipole. Melting eight pairs again in r²SCAN moved their mean barriers by up to 0.7 eV, and the standard errors leave that out.", "A stack has a gap if r²SCAN gives it over 0.3 eV at its one k-point. The others are averaged in, and the mean is unsound if they are the majority.", "By our own rule, a cell is partly crystallised if its cations' strongest Bragg peak is over half a perfect crystal's. Glassy ones have 0.15 to 0.4 of it, and some lie between.", "The hybrid's gaps of these glasses can miss those of real films by about 2 eV either way. Silica's is 9.9 eV against a measured 8.9 (Afanas'ev and Stesmans, 2000)."], "against_photoemission": "This very pair wasn't compared. In the check's MgO on Si, the insulator's conduction edge over the channel's valence edge is 0.80 eV below one group's measured value, and the barrier for holes is 0.31 eV above what follows from that group's gap of the insulator. This design may miss by another amount.", "this_stack": {"electron_barrier_ev": 2.599, "hole_barrier_ev": 2.898, "r2scan_gap_at_one_k_point_ev": 0.324}, "mean_of_all_stacks": {"electron_barrier_ev": 1.519, "hole_barrier_ev": 3.977, "percent_with_a_gap": 100.0}, "partly_crystallised": false, "strongest_bragg_peak_of_the_cations": 0.2, "mean_atom_of_the_channel_faces": {"bonds_to_insulator_anions": 1.875, "bonds_to_insulator_cations": 0.062, "bonds_along_the_face": 0.125, "share_with_under_four_bonds": 0.0}, "largest_force_left_ev_angstrom": 0.093, "quench_ps": 13.8, "structure_from_learned_potential": {"lattice_angstrom": [[10.88, 0.0, 0.0], [0.0, 10.88, 0.0], [0.0, 0.0, 32.261]], "sites_fractional": [["Si", 0.0558, 0.0669, 0.4173], ["Si", 0.2282, 0.2216, 0.4191], ["Si", 0.9826, 0.4762, 0.4271], ["Si", 0.2707, 0.7659, 0.4244], ["Si", 0.4806, 0.9769, 0.4171], ["Si", 0.7756, 0.2603, 0.4225], ["Si", 0.5236, 0.5308, 0.4205], ["Si", 0.736, 0.7368, 0.4179], ["Si", 0.1261, 0.377, 0.3807], ["Si", 0.3728, 0.1216, 0.3768], ["Si", 0.1258, 0.8802, 0.384], ["Si", 0.3759, 0.6295, 0.3783], ["Si", 0.6268, 0.3728, 0.3825], ["Si", 0.8852, 0.1307, 0.3772], ["Si", 0.6273, 0.8751, 0.3761], ["Si", 0.8804, 0.62, 0.3807], ["Si", 0.0048, 0.2573, 0.3357], ["Si", 0.2473, 0.9959, 0.3368], ["Si", 0.0018, 0.7525, 0.3398], ["Si", 0.2504, 0.5009, 0.3381], ["Si", 0.5016, 0.2514, 0.3383], ["Si", 0.7549, 0.0032, 0.3372], ["Si", 0.4999, 0.7516, 0.3355], ["Si", 0.7511, 0.4982, 0.3383], ["Si", 0.125, 0.125, 0.2951], ["Si", 0.375, 0.375, 0.2951], ["Si", 0.125, 0.625, 0.2951], ["Si", 0.375, 0.875, 0.2951], ["Si", 0.625, 0.125, 0.2951], ["Si", 0.875, 0.375, 0.2951], ["Si", 0.625, 0.625, 0.2951], ["Si", 0.875, 0.875, 0.2951], ["Si", 0.0, 0.0, 0.2529], ["Si", 0.25, 0.25, 0.2529], ["Si", 0.0, 0.5, 0.2529], ["Si", 0.25, 0.75, 0.2529], ["Si", 0.5, 0.0, 0.2529], ["Si", 0.75, 0.25, 0.2529], ["Si", 0.5, 0.5, 0.2529], ["Si", 0.75, 0.75, 0.2529], ["Si", 0.125, 0.375, 0.2108], ["Si", 0.375, 0.125, 0.2108], ["Si", 0.125, 0.875, 0.2108], ["Si", 0.375, 0.625, 0.2108], ["Si", 0.625, 0.375, 0.2108], ["Si", 0.875, 0.125, 0.2108], ["Si", 0.625, 0.875, 0.2108], ["Si", 0.875, 0.625, 0.2108], ["Si", 0.0, 0.25, 0.1686], ["Si", 0.25, 0.0, 0.1686], ["Si", 0.0, 0.75, 0.1686], ["Si", 0.25, 0.5, 0.1686], ["Si", 0.5, 0.25, 0.1686], ["Si", 0.75, 0.0, 0.1686], ["Si", 0.5, 0.75, 0.1686], ["Si", 0.75, 0.5, 0.1686], ["Si", 0.125, 0.125, 0.1265], ["Si", 0.375, 0.375, 0.1265], ["Si", 0.125, 0.625, 0.1265], ["Si", 0.375, 0.875, 0.1265], ["Si", 0.625, 0.125, 0.1265], ["Si", 0.875, 0.375, 0.1265], ["Si", 0.625, 0.625, 0.1265], ["Si", 0.875, 0.875, 0.1265], ["Si", 0.9952, 0.0001, 0.0835], ["Si", 0.2549, 0.2476, 0.0816], ["Si", 0.0002, 0.4946, 0.0829], ["Si", 0.2438, 0.7576, 0.0846], ["Si", 0.4947, 0.0043, 0.0822], ["Si", 0.7505, 0.2536, 0.083], ["Si", 0.5006, 0.4974, 0.0832], ["Si", 0.7546, 0.7475, 0.0839], ["Si", 0.1305, 0.3736, 0.0396], ["Si", 0.3719, 0.125, 0.0334], ["Si", 0.1123, 0.8727, 0.0396], ["Si", 0.3722, 0.6328, 0.0455], ["Si", 0.6243, 0.3711, 0.038], ["Si", 0.8757, 0.1285, 0.0402], ["Si", 0.6322, 0.8808, 0.0443], ["Si", 0.8749, 0.6175, 0.0398], ["Si", 0.0208, 0.2309, 0.9981], ["Si", 0.2126, 0.0118, 0.9951], ["Si", 0.0179, 0.7164, 0.9961], ["Si", 0.2397, 0.5259, 0.0017], ["Si", 0.5311, 0.2266, 0.9908], ["Si", 0.7362, 0.0164, 0.9986], ["Si", 0.5116, 0.7469, 0.0056], ["Si", 0.7203, 0.5271, 0.9966], ["Mg", 0.9951, 0.4962, 0.6299], ["O", 0.1383, 0.6276, 0.9848], ["O", 0.7453, 0.1885, 0.4646], ["Mg", 0.3504, 0.562, 0.7382], ["Mg", 0.1272, 0.7663, 0.619], ["Mg", 0.2373, 0.0484, 0.784], ["O", 0.3893, 0.5013, 0.6331], ["Mg", 0.9587, 0.0822, 0.8399], ["O", 0.8919, 0.1054, 0.6108], ["O", 0.8823, 0.3548, 0.6445], ["O", 0.445, 0.78, 0.5262], ["Mg", 0.8639, 0.7117, 0.727], ["O", 0.674, 0.7926, 0.9045], ["Mg", 0.9683, 0.4756, 0.5286], ["O", 0.8778, 0.3678, 0.4326], ["O", 0.1114, 0.0599, 0.6632], ["O", 0.5323, 0.0266, 0.8794], ["O", 0.5015, 0.9766, 0.6993], ["Mg", 0.6445, 0.041, 0.8296], ["Si", 0.3915, 0.0048, 0.8628], ["O", 0.0267, 0.8861, 0.5175], ["O", 0.7586, 0.7788, 0.557], ["O", 0.2555, 0.3067, 0.6629], ["Mg", 0.9038, 0.3911, 0.7058], ["Mg", 0.5218, 0.4721, 0.8176], ["O", 0.3936, 0.3028, 0.5957], ["O", 0.995, 0.9431, 0.8791], ["Mg", 0.3157, 0.7996, 0.9263], ["O", 0.1131, 0.122, 0.9777], ["O", 0.7643, 0.0733, 0.5418], ["Si", 0.0823, 0.6421, 0.6954], ["Mg", 0.5915, 0.8485, 0.565], ["O", 0.7673, 0.8663, 0.7367], ["Mg", 0.3628, 0.8616, 0.7171], ["O", 0.1556, 0.6963, 0.8332], ["O", 0.5543, 0.6619, 0.8226], ["O", 0.3149, 0.1467, 0.7387], ["O", 0.7307, 0.3644, 0.7195], ["Mg", 0.8835, 0.1689, 0.5065], ["O", 0.5313, 0.4862, 0.7517], ["O", 0.4814, 0.7826, 0.6159], ["O", 0.9635, 0.8191, 0.6011], ["Mg", 0.4051, 0.943, 0.5014], ["Mg", 0.7865, 0.1959, 0.757], ["O", 0.9477, 0.6591, 0.5377], ["O", 0.6312, 0.6334, 0.4299], ["O", 0.0086, 0.0686, 0.4666], ["O", 0.4734, 0.7959, 0.9587], ["Mg", 0.4529, 0.1774, 0.7803], ["Mg", 0.1088, 0.9219, 0.7063], ["Mg", 0.7041, 0.7362, 0.8489], ["Si", 0.0954, 0.0176, 0.507], ["O", 0.5053, 0.0111, 0.5473], ["O", 0.8678, 0.325, 0.5367], ["Mg", 0.0329, 0.2866, 0.7875], ["Mg", 0.006, 0.7851, 0.8475], ["O", 0.7793, 0.1417, 0.851], ["O", 0.2357, 0.0003, 0.4976], ["Mg", 0.1341, 0.7494, 0.7767], ["O", 0.0522, 0.2167, 0.8898], ["O", 0.0128, 0.7768, 0.696], ["O", 0.3467, 0.4891, 0.5367], ["O", 0.8619, 0.6078, 0.6136], ["O", 0.068, 0.428, 0.5794], ["O", 0.539, 0.267, 0.5249], ["Mg", 0.1944, 0.2665, 0.7157], ["Mg", 0.1269, 0.0428, 0.9099], ["O", 0.3248, 0.4777, 0.9638], ["Mg", 0.4752, 0.4535, 0.5756], ["O", 0.5291, 0.2904, 0.9468], ["O", 0.9536, 0.2997, 0.9593], ["O", 0.3647, 0.0601, 0.6345], ["O", 0.4493, 0.7039, 0.7174], ["Si", 0.3572, 0.4985, 0.9147], ["O", 0.2834, 0.2693, 0.4614], ["O", 0.6256, 0.5313, 0.6732], ["Mg", 0.8566, 0.8489, 0.9144], ["O", 0.7749, 0.9621, 0.9542], ["O", 0.3826, 0.3154, 0.8118], ["Mg", 0.8618, 0.8091, 0.5077], ["Mg", 0.3537, 0.6975, 0.8427], ["Mg", 0.1543, 0.5327, 0.8649], ["O", 0.3988, 0.0322, 0.8128], ["Mg", 0.2182, 0.2486, 0.8586], ["O", 0.4572, 0.4989, 0.4632], ["Si", 0.8384, 0.9026, 0.7802], ["O", 0.0106, 0.2602, 0.7244], ["O", 0.8716, 0.6953, 0.8708], ["Mg", 0.8977, 0.5881, 0.9173], ["Si", 0.8762, 0.7158, 0.5801], ["O", 0.9502, 0.7362, 0.9521], ["O", 0.0282, 0.468, 0.9043], ["O", 0.2465, 0.8683, 0.6672], ["O", 0.8586, 0.3106, 0.8024], ["Si", 0.2313, 0.9948, 0.639], ["O", 0.5043, 0.5168, 0.9058], ["O", 0.2985, 0.6328, 0.9005], ["Mg", 0.6792, 0.2577, 0.6664], ["Mg", 0.3827, 0.6292, 0.5015], ["O", 0.2844, 0.403, 0.8863], ["O", 0.0403, 0.1145, 0.5415], ["O", 0.207, 0.6917, 0.5695], ["O", 0.188, 0.9381, 0.5947], ["Si", 0.652, 0.4921, 0.7218], ["O", 0.6138, 0.0983, 0.9839], ["O", 0.7964, 0.8092, 0.4549], ["O", 0.9508, 0.7992, 0.784], ["Mg", 0.115, 0.7222, 0.5179], ["Si", 0.7774, 0.2891, 0.8447], ["Mg", 0.6615, 0.0088, 0.7232], ["O", 0.2297, 0.9387, 0.9515], ["Si", 0.2796, 0.4131, 0.7958], ["O", 0.523, 0.0274, 0.461], ["Mg", 0.7328, 0.4986, 0.6263], ["O", 0.025, 0.5192, 0.4717], ["O", 0.6677, 0.2077, 0.6028], ["O", 0.7729, 0.1305, 0.6965], ["O", 0.6106, 0.6354, 0.9912], ["O", 0.6443, 0.4762, 0.5778], ["O", 0.1153, 0.1465, 0.8121], ["O", 0.2137, 0.896, 0.7538], ["O", 0.964, 0.5542, 0.7045], ["O", 0.1277, 0.608, 0.6487], ["O", 0.343, 0.5484, 0.8036], ["O", 0.7278, 0.6072, 0.742], ["Mg", 0.3457, 0.8013, 0.5759], ["Mg", 0.0077, 0.9825, 0.5839], ["Mg", 0.6137, 0.1109, 0.5039], ["Mg", 0.5755, 0.6844, 0.7632], ["O", 0.2834, 0.0917, 0.8817], ["Mg", 0.9391, 0.1533, 0.6726], ["O", 0.7365, 0.8865, 0.8168], ["Si", 0.3824, 0.3496, 0.6433], ["O", 0.8909, 0.0413, 0.7795], ["Mg", 0.3982, 0.3546, 0.4972], ["Mg", 0.5914, 0.6587, 0.9298], ["Si", 0.7481, 0.0821, 0.5928], ["Mg", 0.4119, 0.1357, 0.6894], ["Mg", 0.6925, 0.329, 0.5514], ["O", 0.1865, 0.6436, 0.7304], ["Si", 0.9759, 0.3294, 0.91], ["Mg", 0.5168, 0.9403, 0.6409], ["O", 0.497, 0.2857, 0.67], ["O", 0.2356, 0.7081, 0.4691], ["O", 0.3577, 0.8601, 0.8708], ["Mg", 0.4825, 0.1652, 0.576], ["O", 0.2578, 0.4059, 0.7465], ["O", 0.3812, 0.8686, 0.432], ["O", 0.6726, 0.9682, 0.6121], ["O", 0.1464, 0.3993, 0.8189], ["Mg", 0.9665, 0.2727, 0.5851], ["Mg", 0.2294, 0.5138, 0.5831], ["O", 0.7459, 0.5124, 0.9461], ["Mg", 0.6024, 0.9406, 0.9272], ["O", 0.6239, 0.1208, 0.7724], ["Mg", 0.6329, 0.3857, 0.9106], ["Mg", 0.4847, 0.645, 0.6575], ["O", 0.6463, 0.3614, 0.8463], ["O", 0.8369, 0.3419, 0.889]]}, "structure_after_r2scan": {"lattice_angstrom": [[10.88, 0.0, 0.0], [0.0, 10.88, 0.0], [0.0, 0.0, 32.261]], "sites_fractional": [["Si", 0.054, 0.0597, 0.4209], ["Si", 0.2226, 0.2135, 0.4224], ["Si", 0.9804, 0.4765, 0.43], ["Si", 0.2738, 0.7586, 0.424], ["Si", 0.4759, 0.9747, 0.4195], ["Si", 0.7763, 0.2595, 0.4254], ["Si", 0.5236, 0.524, 0.4195], ["Si", 0.7291, 0.7345, 0.42], ["Si", 0.1261, 0.3746, 0.3825], ["Si", 0.3704, 0.1223, 0.3777], ["Si", 0.1253, 0.8775, 0.3855], ["Si", 0.3771, 0.6255, 0.3774], ["Si", 0.6296, 0.3686, 0.3825], ["Si", 0.8859, 0.1283, 0.3799], ["Si", 0.6252, 0.8768, 0.3767], ["Si", 0.8792, 0.62, 0.3815], ["Si", 0.0031, 0.2557, 0.3374], ["Si", 0.2464, 0.9946, 0.3378], ["Si", 0.0015, 0.7518, 0.3405], ["Si", 0.2484, 0.4987, 0.3386], ["Si", 0.5011, 0.2497, 0.3388], ["Si", 0.7553, 0.0037, 0.3383], ["Si", 0.5001, 0.7511, 0.3362], ["Si", 0.7512, 0.4972, 0.3391], ["Si", 0.125, 0.125, 0.2951], ["Si", 0.375, 0.375, 0.2951], ["Si", 0.125, 0.625, 0.2951], ["Si", 0.375, 0.875, 0.2951], ["Si", 0.625, 0.125, 0.2951], ["Si", 0.875, 0.375, 0.2951], ["Si", 0.625, 0.625, 0.2951], ["Si", 0.875, 0.875, 0.2951], ["Si", 0.0, 0.0, 0.2529], ["Si", 0.25, 0.25, 0.2529], ["Si", 0.0, 0.5, 0.2529], ["Si", 0.25, 0.75, 0.2529], ["Si", 0.5, 0.0, 0.2529], ["Si", 0.75, 0.25, 0.2529], ["Si", 0.5, 0.5, 0.2529], ["Si", 0.75, 0.75, 0.2529], ["Si", 0.125, 0.375, 0.2108], ["Si", 0.375, 0.125, 0.2108], ["Si", 0.125, 0.875, 0.2108], ["Si", 0.375, 0.625, 0.2108], ["Si", 0.625, 0.375, 0.2108], ["Si", 0.875, 0.125, 0.2108], ["Si", 0.625, 0.875, 0.2108], ["Si", 0.875, 0.625, 0.2108], ["Si", 0.0, 0.25, 0.1686], ["Si", 0.25, 0.0, 0.1686], ["Si", 0.0, 0.75, 0.1686], ["Si", 0.25, 0.5, 0.1686], ["Si", 0.5, 0.25, 0.1686], ["Si", 0.75, 0.0, 0.1686], ["Si", 0.5, 0.75, 0.1686], ["Si", 0.75, 0.5, 0.1686], ["Si", 0.125, 0.125, 0.1265], ["Si", 0.375, 0.375, 0.1265], ["Si", 0.125, 0.625, 0.1265], ["Si", 0.375, 0.875, 0.1265], ["Si", 0.625, 0.125, 0.1265], ["Si", 0.875, 0.375, 0.1265], ["Si", 0.625, 0.625, 0.1265], ["Si", 0.875, 0.875, 0.1265], ["Si", 0.994, 0.0012, 0.0844], ["Si", 0.253, 0.2482, 0.0824], ["Si", 0.9987, 0.4959, 0.0839], ["Si", 0.2419, 0.7586, 0.0856], ["Si", 0.4929, 0.0058, 0.0829], ["Si", 0.7488, 0.2541, 0.0838], ["Si", 0.4993, 0.4989, 0.0843], ["Si", 0.7524, 0.7485, 0.0847], ["Si", 0.1271, 0.3742, 0.0411], ["Si", 0.3679, 0.1248, 0.0344], ["Si", 0.1099, 0.8731, 0.0412], ["Si", 0.3688, 0.6324, 0.0472], ["Si", 0.6207, 0.372, 0.0398], ["Si", 0.8721, 0.1274, 0.0416], ["Si", 0.629, 0.881, 0.0455], ["Si", 0.8714, 0.6178, 0.0414], ["Si", 0.0153, 0.2324, 0.0006], ["Si", 0.2074, 0.0127, 0.997], ["Si", 0.0136, 0.7185, 0.9989], ["Si", 0.2352, 0.5268, 0.0039], ["Si", 0.5258, 0.2286, 0.9941], ["Si", 0.7313, 0.0168, 0.0001], ["Si", 0.507, 0.747, 0.0078], ["Si", 0.7156, 0.5274, 0.9991], ["Mg", 0.9985, 0.4774, 0.6307], ["O", 0.1335, 0.6293, 0.9883], ["O", 0.7413, 0.1841, 0.4666], ["Mg", 0.3582, 0.5616, 0.7418], ["Mg", 0.1171, 0.7305, 0.607], ["Mg", 0.2221, 0.049, 0.7848], ["O", 0.3812, 0.4926, 0.6339], ["Mg", 0.9446, 0.0793, 0.841], ["O", 0.8836, 0.107, 0.6152], ["O", 0.8736, 0.3596, 0.653], ["O", 0.4475, 0.7639, 0.5266], ["Mg", 0.8648, 0.7069, 0.7312], ["O", 0.6695, 0.7866, 0.9078], ["Mg", 0.9634, 0.4595, 0.5313], ["O", 0.8743, 0.3705, 0.4372], ["O", 0.1144, 0.0299, 0.6495], ["O", 0.522, 0.0234, 0.8806], ["O", 0.4945, 0.9722, 0.702], ["Mg", 0.6363, 0.0451, 0.8323], ["Si", 0.3812, 0.0018, 0.8634], ["O", 0.0286, 0.85, 0.5101], ["O", 0.7529, 0.7655, 0.5588], ["O", 0.2314, 0.3097, 0.6622], ["Mg", 0.896, 0.4037, 0.7131], ["Mg", 0.5302, 0.4884, 0.817], ["O", 0.3762, 0.2918, 0.597], ["O", 0.9879, 0.9422, 0.881], ["Mg", 0.3072, 0.7989, 0.9285], ["O", 0.1079, 0.1232, 0.9815], ["O", 0.7529, 0.0812, 0.5468], ["Si", 0.0847, 0.6446, 0.6978], ["Mg", 0.5874, 0.8373, 0.5663], ["O", 0.7379, 0.8514, 0.7454], ["Mg", 0.3624, 0.8517, 0.7223], ["O", 0.1461, 0.6933, 0.8327], ["O", 0.5687, 0.6668, 0.8193], ["O", 0.2977, 0.1444, 0.7382], ["O", 0.7232, 0.3565, 0.7248], ["Mg", 0.8771, 0.1454, 0.5071], ["O", 0.5246, 0.4727, 0.7541], ["O", 0.4824, 0.7661, 0.617], ["O", 0.9592, 0.81, 0.6003], ["Mg", 0.4014, 0.9291, 0.5047], ["Mg", 0.7727, 0.1977, 0.7592], ["O", 0.9397, 0.6387, 0.5417], ["O", 0.6266, 0.6295, 0.4309], ["O", 0.0077, 0.0564, 0.4705], ["O", 0.4657, 0.7943, 0.9612], ["Mg", 0.4383, 0.1733, 0.7802], ["Mg", 0.1173, 0.9218, 0.7035], ["Mg", 0.7036, 0.7349, 0.8516], ["Si", 0.0909, 0.9857, 0.5094], ["O", 0.5049, 0.0003, 0.5487], ["O", 0.8786, 0.3025, 0.5367], ["Mg", 0.0247, 0.2855, 0.7895], ["Mg", 0.9994, 0.7848, 0.8486], ["O", 0.7693, 0.1456, 0.8545], ["O", 0.2324, 0.9841, 0.5], ["Mg", 0.1227, 0.7493, 0.7753], ["O", 0.0484, 0.2171, 0.8937], ["O", 0.0132, 0.779, 0.7017], ["O", 0.3613, 0.4702, 0.5355], ["O", 0.8619, 0.5995, 0.6181], ["O", 0.0705, 0.4052, 0.5803], ["O", 0.5369, 0.261, 0.5303], ["Mg", 0.1869, 0.277, 0.7175], ["Mg", 0.1191, 0.0434, 0.9101], ["O", 0.3183, 0.4786, 0.9658], ["Mg", 0.4887, 0.4163, 0.5723], ["O", 0.523, 0.291, 0.95], ["O", 0.9457, 0.3002, 0.9623], ["O", 0.3707, 0.0458, 0.6306], ["O", 0.4606, 0.7004, 0.7197], ["Si", 0.3462, 0.4986, 0.916], ["O", 0.2749, 0.2573, 0.4657], ["O", 0.618, 0.5116, 0.675], ["Mg", 0.8522, 0.8485, 0.9158], ["O", 0.7664, 0.9634, 0.9553], ["O", 0.3559, 0.2963, 0.815], ["Mg", 0.8601, 0.7841, 0.5093], ["Mg", 0.3301, 0.6983, 0.8441], ["Mg", 0.1423, 0.5289, 0.866], ["O", 0.3847, 0.0271, 0.8136], ["Mg", 0.2142, 0.2457, 0.8592], ["O", 0.4578, 0.4838, 0.4613], ["Si", 0.8252, 0.9003, 0.7846], ["O", 0.0018, 0.2628, 0.7269], ["O", 0.8699, 0.6946, 0.874], ["Mg", 0.8916, 0.5881, 0.9203], ["Si", 0.8683, 0.7028, 0.5827], ["O", 0.9442, 0.7383, 0.9553], ["O", 0.0224, 0.4685, 0.9084], ["O", 0.2658, 0.8678, 0.6725], ["O", 0.8514, 0.3106, 0.805], ["Si", 0.2457, 0.9635, 0.6347], ["O", 0.494, 0.5181, 0.9083], ["O", 0.2851, 0.6326, 0.9029], ["Mg", 0.6532, 0.2555, 0.6715], ["Mg", 0.3857, 0.6133, 0.5009], ["O", 0.2735, 0.4009, 0.889], ["O", 0.0358, 0.0732, 0.5474], ["O", 0.2055, 0.6513, 0.5625], ["O", 0.213, 0.8846, 0.5937], ["Si", 0.6436, 0.484, 0.7244], ["O", 0.611, 0.1029, 0.9888], ["O", 0.7851, 0.8042, 0.4582], ["O", 0.9375, 0.7976, 0.787], ["Mg", 0.1087, 0.6825, 0.5106], ["Si", 0.7708, 0.2926, 0.8472], ["Mg", 0.6503, 0.0076, 0.727], ["O", 0.2215, 0.9387, 0.9536], ["Si", 0.2734, 0.4102, 0.7987], ["O", 0.5151, 0.0262, 0.4634], ["Mg", 0.7372, 0.4827, 0.6302], ["O", 0.0253, 0.5238, 0.4747], ["O", 0.6535, 0.1953, 0.61], ["O", 0.7555, 0.1285, 0.6995], ["O", 0.606, 0.6355, 0.9946], ["O", 0.6554, 0.4515, 0.5808], ["O", 0.1009, 0.1435, 0.8151], ["O", 0.2057, 0.8958, 0.7558], ["O", 0.9742, 0.5581, 0.7158], ["O", 0.115, 0.6058, 0.6504], ["O", 0.3454, 0.5404, 0.8097], ["O", 0.7275, 0.5976, 0.7414], ["Mg", 0.3468, 0.7605, 0.5758], ["Mg", 0.0083, 0.9784, 0.6004], ["Mg", 0.6044, 0.1043, 0.5078], ["Mg", 0.599, 0.7117, 0.7611], ["O", 0.2764, 0.0891, 0.8838], ["Mg", 0.909, 0.1824, 0.6737], ["O", 0.7377, 0.8931, 0.8253], ["Si", 0.3644, 0.3441, 0.6443], ["O", 0.8739, 0.0392, 0.7803], ["Mg", 0.4041, 0.3405, 0.4959], ["Mg", 0.5853, 0.6548, 0.9323], ["Si", 0.7398, 0.0762, 0.5981], ["Mg", 0.3938, 0.1198, 0.6888], ["Mg", 0.7037, 0.3025, 0.5551], ["O", 0.1991, 0.6508, 0.7297], ["Si", 0.9704, 0.3293, 0.9127], ["Mg", 0.5175, 0.9216, 0.6443], ["O", 0.4721, 0.2764, 0.6729], ["O", 0.2424, 0.691, 0.4671], ["O", 0.3485, 0.8573, 0.873], ["Mg", 0.467, 0.1456, 0.5816], ["O", 0.2571, 0.4103, 0.7492], ["O", 0.3812, 0.8628, 0.4331], ["O", 0.6739, 0.9544, 0.6156], ["O", 0.1365, 0.4016, 0.8201], ["Mg", 0.9931, 0.2396, 0.5784], ["Mg", 0.2393, 0.4769, 0.5791], ["O", 0.7383, 0.5128, 0.9486], ["Mg", 0.5952, 0.9354, 0.9271], ["O", 0.6116, 0.1194, 0.7759], ["Mg", 0.6213, 0.3858, 0.9122], ["Mg", 0.4818, 0.6299, 0.6583], ["O", 0.6409, 0.3677, 0.8491], ["O", 0.8326, 0.3436, 0.8914]]}, "definitions": "The barrier for holes is the channel's valence edge less the insulator's, and that for electrons is the insulator's conduction edge less the channel's. By our own rule, the glass's valence edge passes over one filled level for every 20 anions, which in oxides usually puts it 0.2 to 0.7 eV under the highest, and with nitrogen can put it further. Its conduction edge passes over up to as many empty levels that are spread over fewer than ten atoms.", "run_times": ["r²SCAN and HSE06 on the channel's crystal in our DFT code (8 atoms): 26 s on 16 vCPUs (Intel Xeon).", "melt, quench and vibrations of the glass with PET-MAD, 6 runs (132 atoms): 2,830 to 3,625 s each on 4 vCPUs (AMD EPYC).", "r²SCAN relaxation of the glass in our DFT code, 6 runs (132 atoms): 139 to 285 s each on 16 vCPUs (AMD EPYC, Intel Xeon).", "levels of the glass in our DFT code, once with HSE06 and twice with dielectric-dependent PBE0, 6 runs (132 atoms): 309 to 537 s each on 16 vCPUs (AMD EPYC, Intel Xeon).", "melt and quench of the insulator on the channel with PET-MAD, 9 runs (247 atoms): 826 to 21,298 s each on 16 vCPUs (AMD EPYC, Intel Xeon).", "r²SCAN relaxation of the stack in our DFT code, 9 runs (247 atoms): 110 to 315 s each on 16 vCPUs (AMD EPYC, Intel Xeon).", "melt and quench of the insulator on the channel with PET-MAD, with no result as it passed its time limit: 21,604 s on 16 vCPUs (AMD EPYC)."]}